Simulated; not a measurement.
{"formula": "Ba2AlF7", "space_group": "C2/c", "property": "effective masses", "method": {"name": "r²SCAN without spin–orbit coupling or phonons, as the bare bands' conductivity masses, averaged over each edge's carriers at 300 K", "program": "The DFT code and BoltzTraP2 26.3.1", "known_error": "We have no test on bands as narrow as its holes', whose masses depend strongly on the functional, and whose real carriers often hop as small polarons, while in our tests the electrons' masses of 12 semiconductors were 8% off HSE06's."}, "notes": ["A carrier's mass is the harmonic mean over directions.", "The distance to the next band is the least at one k-point, among the states within 0.1 eV of the edge.", "A density-of-states mass gives the effective density of states at 300 K, and can lie under the conductivity mass where a band isn't parabolic.", "The remaining notes are on the crystal's structure and ground state.", "The gap of a halide in r²SCAN is typically 25 to 35% too narrow, by our tests."], "structure": {"cell": {"a": 12.154, "b": 8.243, "c": 8.704, "beta": 132.98}, "sites": [["Ba", "8f", 0.1564, 0.1582, 0.218], ["Al", "4e", 0, 0.5865, 0.25], ["F", "4e", 0, 0.375, 0.25], ["F", "8f", 0.0951, 0.2929, 0.7113], ["F", "8f", 0.138, 0.0854, 0.4995], ["F", "8f", 0.1529, 0.4209, 0.028]], "relaxed_in": "r²SCAN", "starting_structure": "a calculated one from the Alexandria database"}, "values": {"electron_mass_mₑ": 0.54, "electron_masses_by_direction_mₑ": {"at 10° from the normal to the ab plane": 0.5, "along b": 0.52, "at 10° from a": 0.61}, "electron_density_of_states_mass_mₑ": 0.54, "effective_density_of_conduction_states_at_300_K_per_cm3": 9.8e+18, "conduction_bottom_at": "Γ", "distance_to_the_next_conduction_band_eV": 0.99, "hole_mass_mₑ": 20, "hole_masses_by_direction_mₑ": {"along c": 14, "normal to the bc plane": 23, "along b": 30}, "hole_density_of_states_mass_mₑ": 16, "effective_density_of_valence_states_at_300_K_per_cm3": 1.6e+21, "valence_top_at": "Γ", "distance_to_the_next_valence_band_eV": 0.0}, "ground_state": {"method": "r²SCAN", "program": "dft", "energy_above_hull_meV_per_atom": 78, "magnetic_order": "none"}, "run_times": {"this_property": ["r²SCAN single point with band energies, 5 runs (20 atoms, 3×3×3 k-mesh): from 9 s (bands at 55 k-points) to 25 s (bands at 320 k-points) on 16 vCPUs, summing to 80 s.", "BoltzTraP2, band interpolation and Boltzmann transport (20 atoms, 11 bands, 375 irreducible k-points): 7 s on 4 vCPUs (AMD EPYC).", "Together these used 22 vCPU-minutes."]}}